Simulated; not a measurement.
{"formula": "VSiP", "space_group": "C2/m", "property": "vacancy", "of": {"defect": "Si vacancy", "charge": 0}, "method": {"name": "r²SCAN supercell, relaxed in a fixed cell", "program": "dft", "known_error": "In 25 pure metals the vacancy's energy was 0.3 eV from the measured one on average and up to 1.1 eV off; no alloy or metallic compound was checked, and of magnetic compounds only two oxides, whose O vacancies were 0.3 and 0.9 eV too high."}, "notes": ["It is in a supercell of 72 atoms that repeats every 9.3 Å."], "caution": "Some of these results are doubtful; see the notes after them.", "structure": {"cell": {"a": 8.155, "b": 3.113, "c": 6.279, "beta": 112.71}, "sites": [["V", "4i", 0.0017, 0, 0.2633], ["Si", "4i", 0.3391, 0, 0.9248], ["P", "4i", 0.3359, 0, 0.4075]], "relaxed_in": "r²SCAN", "starting_structure": "a calculated one from the Alexandria database"}, "values": {"formation_energy_with_its_atom_put_in_its_element_eV": 0.51, "the_same_with_no_atom_moved_eV": 1.27, "element_as": "Si (space group Fd-3m)", "change_of_net_moment_muB": 0.0}, "ground_state": {"method": "r²SCAN", "program": "dft", "energy_above_hull_meV_per_atom": 121, "magnetic_order": "none"}, "notes_on_the_results": {"notes": ["Relaxing moves the nearest atoms: 3 Si by 0.17 Å inwards on average; 2 P by 0.12 Å inwards; 5 V by 0.07 Å outwards.", "A learned potential (PET-OMat) gave DFT its first guess, and found no other low minimum by pushing the atoms around this vacancy.", "The crystal lies above a mixture that has elemental Si, so Si's chemical potential in it may be above the element's, which would raise the energy by as much."]}, "run_times": {"this_property": ["The learned potential PET-OMat, relaxations of a supercell with a vacancy (71 atoms, 1 defect position): 27 s on 16 vCPUs (AMD EPYC).", "r²SCAN relaxation in a fixed cell, 2 runs (3×3×3 k-mesh, 4 steps): 35 s (72 atoms) and 39 s (71 atoms) on 16 vCPUs (AMD EPYC).", "r²SCAN single point, 5 runs: from 21 s (71 atoms, 3×3×3 k-mesh) to 2.3 min (71 atoms, 180 k-points) on 16 vCPUs, summing to 5.0 min.", "r²SCAN single point (6 atoms, 324 k-points): 5 s on 4 vCPUs (AMD EPYC).", "Together these used 1.8 vCPU-hours.", "Its runs, timed or not, include those on the perfect crystal, but not any shared ones behind its element's energy."]}}